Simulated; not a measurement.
{"material": "amorphous SiO₂/largely crystalline HfO₂ with an oxide layer of 50% Tl and 50% Y", "family": "dipole layers between amorphous silica and largely crystalline hafnia", "design": {"dopant": "Y", "codopant": "Tl", "share": 50}, "added_cations_1e14_per_cm2": {"Tl": 3.63, "Y": 3.63}, "method": "Learned potentials made this structure. NEP89 quenched the two films, and PET-MAD relaxed them, and then, with every mass set to 25 u, melted the middle of the stack at 5000 K, held it at 3200 K for 4.5 ps, cooled it to 1400 K in 9 ps and then to 100 K, and relaxed it. r²SCAN at 500 eV (PAW, Γ point, dipole correction) then relaxed it for up to 12 steps, towards 0.12 eV/Å. Atoms tagged 0 stayed where the potentials put them, and those tagged 2 moved as one body. The undoped stacks' and crystalline oxides' values were calculated beforehand in the DFT code, with the same PAW files. A threshold shift is the vacuum step of a blank, which is the same stack with a layer of HfO₂, less this stack's.", "check_against_measurements": "This method missed its check: for six elements, differences between mean shifts were 0.32 V off, where 0.25 was allowed and predicting no change gives 0.44. That supports a large change's direction, and not its size. The other quantities are unchecked. No measured shift was compared for Tl. Measured with Y alone, in other stacks: −0.14 V for 0.1 nm of its oxide, and −0.22 V for 0.7 nm (Zheng et al., IEEE Transactions on Electron Devices, 2022).", "limits": "There is no silicon channel, gate metal or fixed charge, and the layer was put at the interface by hand. The potentials have no explicit long-range electrostatics. PET-MAD's energies favour large dipoles more than r²SCAN's do, so it probably exaggerates differences between layers. The slab's free faces can set its gap. The melt's height is fixed by an assumed volume for each oxide, which the added thickness mostly repeats.", "note": "This is one small glass. Its step scatters from glass to glass by 0.6 to 1.2 V, depending on the layer, so only the mean of many is a prediction. A state's shares are as the DFT code divides it among the atoms, and another division would give other shares.", "zero_of_the_shifts": "The blank only adds HfO₂ to HfO₂, which should shift nothing, yet its vacuum step lies 0.26 ± 0.05 V from that of the stack with no layer, for an unknown cause. So the zero of these shifts is unsure by about that much, and those from the blank were mostly more negative than the measured ones.", "threshold_shift_of_all_cells_V": {"mean": -0.823, "standard_error": 0.08, "cells": 124, "mean_from_the_stack_with_no_layer": -0.56}, "r2SCAN": {"vacuum_step_hafnia_less_silica_eV": -0.982, "slab_gap_eV": 3.666, "highest_filled_state_shares": {"Si": 0.03, "O": 0.65, "Hf": 0.0, "Y": 0.01, "Tl": 0.32}, "lowest_empty_state_shares": {"Si": 0.0, "O": 0.41, "Hf": 0.58, "Y": 0.0, "Tl": 0.0}, "threshold_shift_V": -0.884, "largest_force_left_eV_per_angstrom": 0.084, "dopants": {"Tl": {"effective_coordination_number": 3.43, "oxygen_bond_angstrom": 2.706, "share_of_its_oxygens_on_Si": 0.85, "share_of_its_oxygens_on_Hf": 0.31}, "Y": {"effective_coordination_number": 5.33, "oxygen_bond_angstrom": 2.264, "share_of_its_oxygens_on_Si": 0.39, "share_of_its_oxygens_on_Hf": 0.67}}, "Si_O_Si_bridges": 41, "oxygens_on_one_Si": 14, "O_O_bonds": 0}, "structure_from_the_learned_potentials": {"cell_angstrom": [10.5, 10.5, 30.0], "elements": "Si O O O O Si O Si O O O O O O O O Si O O O O Si Si O Si Si Si Si O O O O O O O O O Si O O O Si Si O O O Si O Si Si Si Si O O Si O O O O O O O Si Si O O Si Si O Si O O O O O O O Hf O O O O O O Hf Hf Hf Hf Hf Hf Hf O O Hf Hf Hf Hf Hf Hf Hf Hf Hf Hf O O O O O Hf O O O Hf O O Hf O O O O O O O O O O O O O Hf O O Hf O O O O O Hf O O O O O O O Y Y Tl Y O O Y O Tl Tl O Tl O O", "tags": "0000011001100101111111111000100010000001101111100111010010010100111111102211121211121211122221211111122122122111212211122212221222112222111221121111111111111111", "positions_angstrom": [[9.438, 1.567, 7.634], [3.667, 6.087, 7.793], [10.252, 8.343, 6.013], [7.912, 2.169, 7.787], [0.241, 3.894, 8.915], [0.741, 4.634, 12.521], [6.763, 1.842, 14.31], [0.986, 3.529, 7.541], [6.335, 0.138, 7.548], [6.998, 4.212, 12.518], [5.928, 9.402, 10.532], [3.45, 8.221, 9.316], [4.907, 9.695, 5.656], [0.011, 0.694, 11.544], [9.073, 8.654, 8.512], [4.68, 7.836, 14.689], [9.911, 6.932, 16.813], [7.988, 0.336, 11.117], [1.498, 3.278, 12.182], [6.565, 6.028, 14.785], [4.598, 5.305, 13.503], [6.287, 7.832, 10.913], [9.056, 0.79, 12.272], [1.439, 5.378, 13.79], [10.077, 4.92, 9.948], [6.342, 1.71, 7.903], [2.511, 9.424, 8.726], [1.383, 8.343, 6.217], [2.35, 4.78, 16.213], [2.467, 2.821, 7.664], [5.47, 8.047, 7.597], [5.261, 2.635, 7.087], [8.826, 2.362, 12.599], [9.355, 0.16, 6.853], [1.267, 4.969, 6.867], [10.402, 2.577, 6.778], [9.43, 6.233, 9.253], [3.481, 10.419, 6.068], [10.253, 1.352, 9.028], [1.795, 10.358, 9.804], [5.496, 6.822, 9.858], [2.72, 5.62, 6.547], [5.521, 1.232, 13.459], [8.831, 4.087, 10.57], [6.074, 1.535, 9.501], [5.916, 7.402, 12.421], [5.036, 9.368, 15.114], [7.583, 8.795, 6.268], [6.082, 9.27, 6.733], [6.407, 0.464, 10.696], [5.41, 6.674, 13.808], [9.219, 7.788, 9.823], [2.229, 6.995, 5.783], [10.262, 8.927, 10.473], [9.071, 9.065, 6.924], [2.196, 9.582, 5.498], [10.392, 5.76, 15.815], [1.453, 8.596, 7.823], [3.56, 4.339, 5.88], [7.906, 7.682, 10.761], [3.37, 10.364, 7.708], [0.634, 5.466, 11.079], [4.518, 7.212, 8.605], [3.714, 2.834, 6.567], [9.152, 0.146, 13.729], [9.641, 4.677, 12.968], [1.027, 4.736, 15.268], [8.494, 3.894, 12.134], [4.46, 2.448, 13.739], [0.209, 0.052, 10.088], [5.654, 1.267, 11.851], [3.457, 1.497, 5.637], [0.058, 10.002, 22.476], [3.563, 2.228, 22.684], [5.411, 3.862, 16.207], [1.868, 3.414, 20.902], [1.312, 6.102, 20.528], [7.061, 0.756, 24.064], [4.331, 9.436, 18.428], [7.057, 10.002, 22.477], [6.922, 0.868, 18.418], [5.66, 6.193, 20.284], [5.367, 3.485, 20.872], [5.309, 7.163, 24.495], [0.04, 4.432, 20.322], [3.561, 0.755, 24.063], [8.495, 2.287, 18.67], [6.881, 10.303, 20.275], [5.982, 3.875, 14.233], [1.81, 8.594, 22.96], [8.81, 3.347, 22.98], [8.808, 4.721, 24.449], [1.811, 1.906, 24.5], [3.908, 4.462, 17.305], [5.31, 8.593, 22.96], [3.5, 9.687, 20.271], [5.39, 7.674, 18.907], [7.192, 4.908, 20.401], [10.379, 7.674, 19.972], [3.689, 2.518, 20.066], [7.054, 5.27, 16.68], [7.059, 6.013, 24.074], [3.559, 6.013, 24.074], [5.278, 6.136, 17.52], [8.809, 7.162, 24.495], [5.308, 9.967, 24.427], [9.036, 5.955, 20.197], [1.808, 4.721, 24.449], [5.311, 3.345, 22.981], [4.963, 0.825, 20.243], [7.368, 4.071, 18.496], [3.484, 7.551, 19.681], [0.059, 6.012, 24.073], [5.373, 8.851, 20.867], [3.558, 4.753, 22.495], [0.06, 0.756, 24.063], [8.305, 6.747, 17.154], [3.466, 4.597, 19.253], [6.327, 9.56, 16.118], [0.059, 4.754, 22.493], [5.309, 4.721, 24.448], [7.06, 4.755, 22.494], [7.849, 3.916, 15.481], [0.06, 2.231, 22.684], [8.812, 9.966, 24.428], [1.808, 7.162, 24.493], [2.364, 0.85, 19.947], [3.56, 7.476, 22.678], [0.059, 7.476, 22.676], [8.81, 8.592, 22.96], [9.936, 8.408, 16.101], [8.728, 3.514, 20.88], [1.812, 3.345, 22.98], [8.811, 1.905, 24.502], [7.059, 7.476, 22.677], [7.062, 2.231, 22.685], [3.889, 2.498, 18.042], [0.248, 6.82, 18.176], [3.285, 5.884, 20.669], [5.313, 1.905, 24.502], [1.811, 9.968, 24.428], [8.926, 8.744, 20.924], [1.572, 8.865, 20.821], [3.555, 10.001, 22.475], [8.62, 0.97, 20.221], [9.049, 1.249, 16.997], [8.314, 9.592, 17.234], [5.013, 0.691, 17.391], [0.102, 8.448, 13.658], [9.017, 2.167, 15.007], [3.844, 10.192, 15.813], [10.21, 9.396, 18.784], [0.199, 0.271, 20.399], [7.075, 8.794, 18.91], [1.949, 1.486, 13.668], [3.841, 3.917, 11.341], [0.456, 3.234, 15.122], [1.404, 10.129, 16.842], [5.293, 10.16, 13.708], [10.325, 3.095, 18.865]]}, "structure_after_r2SCAN": {"cell_angstrom": [10.5, 10.5, 30.0], "elements": "Si O O O O Si O Si O O O O O O O O Si O O O O Si Si O Si Si Si Si O O O O O O O O O Si O O O Si Si O O O Si O Si Si Si Si O O Si O O O O O O O Si Si O O Si Si O Si O O O O O O O Hf O O O O O O Hf Hf Hf Hf Hf Hf Hf O O Hf Hf Hf Hf Hf Hf Hf Hf Hf Hf O O O O O Hf O O O Hf O O Hf O O O O O O O O O O O O O Hf O O Hf O O O O O Hf O O O O O O O Y Y Tl Y O O Y O Tl Tl O Tl O O", "tags": "0000011001100101111111111000100010000001101111100111010010010100111111102211121211121211122221211111122122122111212211122212221222112222111221121111111111111111", "positions_angstrom": [[9.438, 1.567, 7.634], [3.667, 6.087, 7.793], [10.252, 8.343, 6.013], [7.912, 2.169, 7.787], [0.241, 3.894, 8.915], [0.426, 4.782, 12.649], [6.353, 1.975, 14.253], [0.986, 3.529, 7.541], [6.335, 0.138, 7.548], [6.742, 4.263, 12.501], [5.904, 9.421, 10.483], [3.45, 8.221, 9.316], [4.907, 9.695, 5.656], [-0.1, 0.761, 11.574], [9.073, 8.654, 8.512], [4.226, 7.981, 14.51], [9.143, 7.069, 16.958], [7.885, 0.422, 11.166], [1.191, 3.408, 12.451], [6.08, 6.156, 14.836], [4.297, 5.481, 13.274], [6.242, 7.864, 10.903], [8.945, 0.915, 12.314], [0.946, 5.578, 13.972], [10.012, 4.895, 9.959], [6.342, 1.71, 7.903], [2.511, 9.424, 8.726], [1.383, 8.343, 6.217], [1.654, 4.959, 16.415], [2.467, 2.821, 7.664], [5.47, 8.047, 7.597], [5.261, 2.635, 7.087], [8.646, 2.48, 12.639], [9.355, 0.16, 6.853], [1.267, 4.969, 6.867], [10.402, 2.577, 6.778], [9.43, 6.233, 9.253], [3.481, 10.419, 6.068], [10.253, 1.352, 9.028], [1.76, 10.336, 9.818], [5.479, 6.822, 9.868], [2.72, 5.62, 6.547], [5.137, 1.37, 13.373], [8.72, 4.09, 10.548], [6.045, 1.557, 9.49], [5.845, 7.538, 12.442], [4.41, 9.495, 15.094], [7.583, 8.795, 6.268], [6.082, 9.27, 6.733], [6.323, 0.493, 10.698], [5.064, 6.83, 13.726], [9.2, 7.789, 9.83], [2.229, 6.995, 5.783], [10.196, 8.955, 10.51], [9.071, 9.065, 6.924], [2.196, 9.582, 5.498], [9.751, 6.001, 15.91], [1.453, 8.596, 7.823], [3.56, 4.339, 5.88], [7.861, 7.68, 10.748], [3.37, 10.364, 7.708], [0.501, 5.478, 11.135], [4.518, 7.212, 8.605], [3.714, 2.834, 6.567], [8.918, 0.293, 13.786], [9.293, 4.892, 12.928], [0.385, 4.948, 15.401], [8.248, 3.974, 12.103], [4.105, 2.631, 13.503], [0.174, 0.066, 10.14], [5.448, 1.224, 11.806], [3.457, 1.497, 5.637], [-0.89, 10.103, 22.644], [2.614, 2.329, 22.852], [4.669, 4.07, 16.068], [0.992, 3.572, 21.054], [0.356, 6.189, 20.686], [6.113, 0.856, 24.232], [3.333, 9.393, 18.551], [6.108, 10.102, 22.645], [6.118, 0.848, 18.547], [4.74, 6.215, 20.463], [4.411, 3.54, 21.03], [4.36, 7.263, 24.663], [-0.88, 4.509, 20.514], [2.612, 0.855, 24.231], [7.604, 2.328, 18.798], [6.076, 10.272, 20.437], [5.565, 4.031, 14.166], [0.861, 8.694, 23.128], [7.862, 3.447, 23.148], [7.859, 4.821, 24.617], [0.862, 2.006, 24.668], [3.236, 4.49, 17.382], [4.361, 8.693, 23.128], [2.587, 9.732, 20.424], [4.45, 7.684, 19.098], [6.298, 4.982, 20.55], [9.451, 7.793, 20.146], [2.838, 2.564, 20.124], [6.313, 5.322, 16.787], [6.11, 6.113, 24.242], [2.61, 6.114, 24.242], [4.527, 6.168, 17.68], [7.86, 7.262, 24.663], [4.36, 10.068, 24.595], [8.115, 6.038, 20.313], [0.859, 4.821, 24.617], [4.362, 3.445, 23.149], [4.081, 0.84, 20.282], [6.493, 4.122, 18.623], [2.562, 7.565, 19.921], [-0.89, 6.112, 24.241], [4.46, 8.911, 21.02], [2.609, 4.853, 22.663], [-0.888, 0.856, 24.231], [7.567, 6.769, 17.288], [2.594, 4.63, 19.302], [5.642, 9.686, 16.161], [-0.89, 4.854, 22.661], [4.361, 4.821, 24.616], [6.111, 4.855, 22.662], [7.225, 3.993, 15.64], [-0.889, 2.331, 22.852], [7.864, 10.066, 24.596], [0.86, 7.262, 24.661], [1.486, 0.941, 20.081], [2.611, 7.577, 22.846], [-0.89, 7.576, 22.844], [7.861, 8.692, 23.128], [9.102, 8.549, 16.264], [7.792, 3.614, 21.064], [0.863, 3.445, 23.148], [7.862, 2.005, 24.67], [6.111, 7.576, 22.845], [6.113, 2.331, 22.853], [3.225, 2.536, 18.104], [-0.56, 7.008, 18.348], [2.32, 5.836, 20.788], [4.364, 2.006, 24.67], [0.862, 10.068, 24.596], [7.899, 8.849, 21.067], [0.624, 8.976, 20.979], [2.606, 10.102, 22.643], [7.719, 1.066, 20.401], [8.247, 1.346, 17.129], [7.487, 9.701, 17.408], [4.176, 0.589, 17.567], [-1.388, 8.127, 13.717], [8.464, 2.245, 15.121], [3.158, 10.158, 15.848], [9.286, 9.528, 18.984], [-0.675, 0.435, 20.566], [6.123, 8.809, 19.003], [1.567, 1.67, 14.013], [3.382, 3.918, 11.256], [-0.206, 3.46, 15.256], [0.603, 10.026, 17.032], [4.684, 10.389, 13.765], [9.444, 3.075, 19.131]]}, "run_times": ["melt and quench of 2 cells with the learned potential PET-MAD, 64 runs (160 atoms): 2,143 to 5,660 s each on 4 vCPUs (AMD EPYC, Intel Xeon).", "r²SCAN relaxation, 124 runs (160 atoms): 97 to 1,588 s each on 16 vCPUs (AMD EPYC, Intel Xeon).", "HSE06 single point, 4 runs (160 atoms): 531 to 1,010 s each on 16 vCPUs (AMD EPYC, Intel Xeon)."]}